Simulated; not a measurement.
{"formula": "LiBaNdS3", "space_group": "Pnma", "property": "refractive index and optical absorption", "method": {"name": "r²SCAN+rVV10 by independent particles, moved to HSE06's gap, without excitons, local fields, phonons or spin–orbit coupling", "program": "our DFT code", "known_error": "We have no test with 4f electrons held in the core, and in our tests on 54 other crystals with direct gaps over 1.2 eV, it missed the refractive index measured below the gap by 3% on average."}, "notes": ["The 4f electrons of Nd are held in the core, so every transition from or to them is missing, and the real crystal can absorb light below these onsets.", "The onsets share the error of HSE06's gap. In our tests on six semiconductors with 4f electrons in the core, HSE06's gap was narrower than the measured one, mostly an edge of absorption, by 0.35 eV on average and by up to 0.6.", "The remaining notes are on the crystal's structure and ground state.", "Nd is calculated as trivalent, with its 4f electrons held in the core, so their moment and levels are left out. Its PAW file is pslibrary's, regenerated with an added f projector that was set by agreement with VASP.", "The gap in r²SCAN+rVV10 is usually too narrow, but the 4f levels that are left out, above all Pr's and Tb's, can really lie inside a wide gap, and make the real one narrower still."], "values": {"refractive_index_at_long_wavelengths": 2.27, "electronic_permittivity": 5.15, "refractive_index_at_589_nm": 2.39, "refractive_index_at_589_nm_by_polarisation": {"along a": 2.38, "along b": 2.43, "along c": 2.34}, "birefringence_at_long_wavelengths": 0.073, "birefringence_at_589_nm": 0.093, "abbe_number": null, "onset_of_direct_absorption_at_1_per_μm_eV": 3.15, "onset_above_band_gap_eV": 0.44, "onset_of_direct_absorption_at_10_per_μm_eV": 4.01, "direct_absorption_at_589_nm_per_μm": 0, "efficiency_of_an_ideal_solar_cell_0.5_μm_thick_by_direct_absorption_percent": 3.4}, "structure": {"cell": {"a": 10.694, "b": 4.163, "c": 13.387}, "sites": [["Li", "4c", 0.2355, 0.25, 0.2221], ["Ba", "4c", 0.2781, 0.25, 0.4962], ["Nd", "4c", 0.0134, 0.25, 0.7363], ["S", "4c", 0.0487, 0.25, 0.1239], ["S", "4c", 0.2587, 0.25, 0.8188], ["S", "4c", 0.4084, 0.25, 0.1091]], "relaxed_in": "r²SCAN+rVV10", "starting_structure": "a calculated one from the Open Quantum Materials Database"}, "ground_state": {"method": "r²SCAN+rVV10", "program": "our DFT code", "energy_above_hull_meV_per_atom": 0, "magnetic_order_without_4f_moments": "none"}, "notes_on_the_results": {"notes": ["Every transition is moved up by 0.55 eV, which makes the least direct gap 2.70 eV, as in HSE06. That is also its band gap.", "The transition across r²SCAN+rVV10's least direct gap, at Γ, is forbidden or nearly so: its Kane energy 2|p|²/m is under 0.01 eV. The first transition at that point whose mean Kane energy is 1 eV or more lies 0.76 eV higher.", "Direct absorption that is under 1 per μm, but can still matter in a thick piece, begins at the least direct gap of 2.70 eV.", "Some polarisation reaches 1 per μm at 3.08 eV, and at 3.34 eV all of them do, a spread of 0.25 eV. By axis, it is first reached at 3.08 eV along a, 3.13 eV along b and 3.34 eV along c.", "Up to 10 eV, the mean ε₂, smoothed by 0.1 eV, has peaks of 6.7 at 4.9 eV and 8.4 at 6.6 eV.", "The mean index rises by 0.0990 from 656 to 486 nm, for an Abbe number of 14.0, which doesn't count, since the crystal absorbs at or near those wavelengths.", "Sunlight (AM1.5G) offers 4.0 mA/cm² above the band gap of 2.70 eV, of which a film 500 nm thick on a mirror, with no reflection at its front, absorbs 1.5. With only the radiative loss of a perfect absorber with that gap, a film's efficiency would be 3.4%."]}, "run_times": {"this_property": ["Our DFT code, HSE06 single point with band energies (24 atoms, 24 k-points, bands at 3 k-points): 4.8 min on 32 vCPUs (Intel Xeon).", "Our DFT code, r²SCAN+rVV10 single point with independent-particle optics (24 atoms, 32 k-points, 233 bands, k·p interpolation between the k-points): 4.5 min on 4 vCPUs (Intel Xeon).", "Our DFT code, r²SCAN+rVV10 single point with independent-particle optics (24 atoms, 32 k-points, 1 k-point for the optics, 82 empty bands): 78 s on 4 vCPUs (Intel Xeon).", "Together these used 2.9 vCPU-hours."]}}